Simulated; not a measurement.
{"formula": "LaSc4Zn5", "space_group": "P4/mmm", "property": "optical response and colour of a metal", "method": {"name": "r²SCAN", "program": "dft", "known_error": "In our tests on 21 metals, its reflectance near 633 nm missed the measured one by 4 percentage points in the median, but by 19 to 28 in copper, TiN and AuAl₂, and in an earlier test by 38 in VN."}, "notes": ["The spectrum is that of independent particles, without local fields or spin–orbit coupling. The free electrons' damping isn't calculated, but taken as 0.1 eV. The transitions between bands are smeared by 0.1 eV, and their lifetimes, which would smooth peaks and dips, are left out.", "A reflectance is a flat surface's at normal incidence, and the colour is that of its mirror reflection in daylight. They and ε are means over polarisations. The film is free-standing and has that mean ε, and the sunlight is AM1.5G. The sphere is far smaller than the wavelength, and a value for a range is a mean over photon energy.", "r²SCAN misplaces the f levels of La, so the transitions from or to them are unreliable.", "The lowest plasmon is taken as the first energy at which ε₁ rises through zero with an ε₂ under 2, or under 5 if that zero is sharp. The strongest peak of energy loss can lie far higher. Over 8 eV ε₁ often grazes zero, so the plasmon can be many eV wide, and another zero could have counted. Its energy hasn't been tested against measurement."], "structure": {"cell": {"a": 3.374, "c": 17.436}, "sites": [["La", "1a", 0, 0, 0], ["Sc", "2g", 0, 0, 0.2167], ["Sc", "2g", 0, 0, 0.4054], ["Zn", "1d", 0.5, 0.5, 0.5], ["Zn", "2h", 0.5, 0.5, 0.1277], ["Zn", "2h", 0.5, 0.5, 0.3103]], "relaxed_in": "r²SCAN", "starting_structure": "a calculated one from the Alexandria database"}, "values": {"unscreened_plasma_energy_of_free_electrons_eV": 3.54, "least_unscreened_plasma_energy_over_polarisations_eV": 2.11, "polarisation_of_plasmon_and_onset": "across c", "lowest_plasmon_eV": 12.76, "interband_onset_eV": null, "reflectance_percent": {"450 nm": 53, "550 nm": 52, "633 nm": 51, "650 nm": 52}, "permittivity_at_633_nm": {"ε1": 0.84, "ε2": 18}, "interband_ε2": {"0.5 eV": 50, "0.75 eV": 18, "1 eV": 16, "1.25 eV": 20, "1.5 eV": 21, "2 eV": 18, "3 eV": 10, "5 eV": 7.3}, "colour_CIELAB": {"L*": 78, "a*": -2, "b*": -1, "C*": 2}, "sunlight_absorbed_by_an_opaque_piece_percent": 44, "daylight_through_a_10_nm_film_percent": 25, "width_of_hyperbolic_range_eV": 0.0, "absorption_of_a_small_sphere_in_water_um2_per_um3": {"400 to 700 nm": 18, "700 to 1350 nm": 6.8}, "mean_interband_ε2_from_800_to_2500_nm": 21}, "ground_state": {"method": "r²SCAN", "program": "dft", "energy_above_hull_meV_per_atom": 19, "magnetic_order": "none"}, "notes_on_the_results": {"notes": ["The free electrons' plasma energy is 3.54 eV (4.1 across c and 2.1 along c). The plasmon is given for light polarised across c, where the crystal conducts best. That polarisation's ε₁ first rises through zero at 1.17 eV, but with an ε₂ of 22 that is too damped to count as a plasmon. The lowest zero that is sharp, or has little loss, is the plasmon at 12.76 eV.", "Up to 8 eV, the mean ε₂ of the transitions between bands has local peaks of 22 at 1.6 eV and 11 at 6.0 eV. For light polarised across c, the ε₂ of the transitions between bands is already over 1 at 0.3 eV, the lowest energy that is looked at, so no onset is given. A clear window, in which it stays under 1 just above the plasmon, is looked for only where the plasmon lies under 5 eV.", "The absorption of a small sphere of it in water has no strong, clear peak between 0.5 and 5 eV, but rises to 58 μm² per μm³ by 5 eV. The sphere's plasmon needs ε₁ near −3.5 and a small ε₂.", "From 4.78 eV to 5.45 eV, ε₁ is negative for one polarisation and positive for another, and that is the widest of several such stretches. But to count as hyperbolic it has to be larger in size than ε₂ in both, and no such range is 0.05 eV wide. Within that stretch it comes nearest at 5.28 eV, where ε is −0.43 + 7.3i across c and 1.0 + 7.6i along c."]}, "run_times": {"this_property": ["r²SCAN single point with independent-particle optics (10 atoms, 324 k-points, 162-point k-mesh for the optics, 150 bands, k·p interpolation between the k-points): 91 s on 4 vCPUs (AMD EPYC)."]}}